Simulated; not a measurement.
{"formula": "Rb2YUTe4", "space_group": "P2/m", "property": "relaxed structure and formation energy", "method": {"name": "r²SCAN+rVV10", "program": "dft", "known_error": "On compounds of Pa to Cm in our tests, with or without rVV10, it missed over 50 measured formation enthalpies by 0.07 to 0.08 eV per atom and 147 volumes by 2.2% on average. Its competing phases and elements may have used any of our builds. Put on one zero, their energies agreed within 0.13 meV per atom in nine of ten, but about one magnetic run in fifty ended in another state."}, "notes": ["A learned potential took the relaxation's first steps, and DFT finished it. No distortion of lower symmetry was looked for, except any that an order of spins or orbitals brings, so the crystal may be unstable against one.", "The values with spin–orbit coupling rest on a further run, with no atom moved and the spins started along c. All the others leave it out. With Pa to Cm we haven't tested the coupling's effect on the formation energy against measurement, and it can differ much between functionals and between programs.", "The hull is built from a list of measured and predicted phases of these elements, in the same method. Most of those were relaxed by a learned potential and then loosely by DFT, which in a few left the potential's cell as it was.", "In our tests the cohesive energies of 22 transition metals missed by 0.4 eV per atom on average, and a compound carries its elements' errors in proportion.", "In our tests the cohesive energies of Th to Cm missed by up to 1 eV per atom.", "A label such as Rb1 counts that element's sites, in the structure's order.", "The formation energy is relative to bcc Rb, hcp Y (ferromagnetic in r²SCAN+rVV10, unlike the real metal; the moments lower that metal by about 40 meV per Y atom), α-U and trigonal Te.", "Our list of phases has no other structure of this formula, so none was compared.", "A partly filled 5f shell has several states in r²SCAN, and a calculation can end in one that is up to 0.1 eV per atom above the lowest, with another gap and another ranking of the magnetic orders.", "The moments on uranium are the spins alone, without the orbital moment, which opposes the spin and is usually as large or larger. The real moments on uranium, and their order, may be quite different, or they may vanish.", "Uranium has no stable isotope, so this crystal is radioactive.", "Its gap is called direct or indirect in the zone of the magnetic cell, which is twice as large as the crystal's primitive cell and folds its bands.", "Its two gaps alone don't show whether spin–orbit coupling has inverted the bands.", "With spin–orbit coupling a gap in r²SCAN+rVV10 is usually too narrow, unless the bands are inverted, so it needn't be nearer the real one than the gap without.", "r²SCAN+rVV10 can choose the wrong magnetic order, or give one to a crystal that really has none."], "caution": "Some of these results are doubtful; see the notes after them.", "values": {"formation_energy_eV_per_atom": -1.45, "energy_above_hull_meV_per_atom": 3, "cohesive_energy_eV_per_atom": 4.2, "band_gap_eV": 0.38, "gap_is_direct": true, "least_direct_gap_eV": 0.38, "density_g_per_cm3": 5.51, "volume_Å3_per_atom": 37.97, "magnetic_order": "antiferromagnetic", "kind_of_order_is_decided_in_this_method": true, "net_moment_μB_per_formula_unit": 0.0, "formation_energy_with_spin_orbit_eV_per_atom": -1.428, "band_gap_with_spin_orbit_eV": 0.18, "dimensions_of_bonding": 3, "is_polar": false, "nearest_neighbours_Å": {"Y–Te": 3.11, "U–Te": 3.18, "Rb–Te": 3.6}, "neighbours": {"Rb1": "6 Te at 3.60 Å [RbTe₆ octahedron, angles 77 to 103°]", "Rb2": "6 Te at 3.65 Å [RbTe₆ octahedron, angles 77 to 103°]", "Y": "6 Te (2 at 3.11 and 4 at 3.12 Å) [YTe₆ octahedron, angles 86 to 94°]", "U": "6 Te at 3.18 Å [UTe₆ octahedron, angles 86 to 94°]", "Te1": "2 Y at 3.12 Å, 1 U at 3.18 Å and 3 Rb (1 at 3.60 and 2 at 3.65 Å)", "Te2": "1 Y at 3.11 Å, 2 U at 3.18 Å and 3 Rb (2 at 3.60 and 1 at 3.65 Å)"}, "lowest_mixture_of_other_formulas": [{"formula": "RbUTe2", "space_group": "R-3m", "share_of_atoms": 0.5, "formation_energy_eV_per_atom": -1.246, "structure_is_from": "Alexandria"}, {"formula": "RbYTe2", "space_group": "R-3m", "share_of_atoms": 0.5, "formation_energy_eV_per_atom": -1.66, "structure_is_by_analogy": true}], "energy_above_that_mixture_meV_per_atom": 3}, "structure": {"cell": {"a": 7.903, "b": 4.557, "c": 8.835, "beta": 107.29}, "sites": [["Rb", "1a", 0, 0, 0], ["Rb", "1e", 0.5, 0.5, 0], ["Y", "1f", 0, 0.5, 0.5], ["U", "1g", 0.5, 0, 0.5], ["Te", "2m", 0.2281, 0, 0.7033], ["Te", "2n", 0.2577, 0.5, 0.2936]], "relaxed_in": "r²SCAN+rVV10", "before_relaxation": {"source": "a calculated one from the Alexandria database", "space_group": "P2/m", "cell": {"a": 7.871, "b": 4.543, "c": 8.975, "beta": 107.02}, "sites": [["Rb", "1a", 0, 0, 0], ["Rb", "1e", 0.5, 0.5, 0], ["Y", "1f", 0, 0.5, 0.5], ["U", "1g", 0.5, 0, 0.5], ["Te", "2m", 0.2306, 0, 0.7008], ["Te", "2n", 0.2635, 0.5, 0.2984]]}}, "notes_on_the_results": {"notes": ["Through its 6 Te, Y shares edges with 2 Y and 4 U. Through its 6 Te, U shares edges with 4 Y and 2 U. That count leaves out Rb.", "In r²SCAN+rVV10, a gap as narrow as this crystal's is often half the real one, or less."]}, "run_times": {"relaxation_and_ground_state": ["The learned potential PET-OMat, first guess at the structure, which DFT may not use (8 atoms): 8 s on 4 vCPUs (AMD EPYC).", "r²SCAN+rVV10 single point, 3 runs (8 atoms, spin-polarised): from 7.6 min (32 k-points) to 9.3 min (72 k-points, light settings) on 4 vCPUs (Intel Xeon), summing to 25 min.", "r²SCAN+rVV10 single point, 10 runs (spin-polarised): from 15 s (16 atoms, 40 k-points, light settings) to 4.2 min (8 atoms, 128 k-points) on 16 vCPUs, summing to 18 min.", "r²SCAN+rVV10 relaxation, 4 runs (spin-polarised): from 3.5 min (8 atoms, 72 k-points, 8 steps) to 11 min (16 atoms, 64 k-points, 4 steps) on 16 vCPUs (Intel Xeon), summing to 21 min.", "r²SCAN+rVV10 single point (8 atoms, 72 k-points, light settings): 26 s on 4 vCPUs (Intel Xeon).", "r²SCAN+rVV10 single point with band energies, 3 runs (16 atoms, spin-polarised): from 4.1 min (64 k-points, bands at 81 k-points) to 9.1 min (64 k-points, bands at 10 k-points) on 16 vCPUs, summing to 19 min.", "r²SCAN+rVV10+SOC single point with band energies, 2 runs (16 atoms, 24 k-points): 19 min (bands at 10 k-points) and 61 min (with a search for the band edges over many further k-points) on 16 vCPUs (Intel Xeon).", "Together these used 39 vCPU-hours."]}}